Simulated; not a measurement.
{"formula": "Zr2Te3", "space_group": "R-3", "property": "electric field gradients and quadrupole couplings", "method": {"name": "r²SCAN+rVV10", "program": "dft", "known_error": "In our tests on 74 crystals, 83 quadrupole couplings of various elements lay typically 10% from the measured ones, and within 25% four times in five, though small ones can be far off."}, "notes": ["The gradients are for atoms at rest. Vzz is the tensor's principal value of largest size. A coupling is the size of eQVzz/h, for the isotope's tabulated quadrupole moment Q (Stone, IAEA, INDC(NDS)-0833, 2021). A site's number counts its element's sites in the structure's order.", "Spin–orbit coupling is left out, which can move the gradients at and beside Te. In our tests it moved some heavy elements' by next to nothing, and Bi's in Bi₂Se₃ by over half."], "caution": "Some of these results are doubtful; see the notes after them.", "structure": {"cell": {"a": 6.984, "c": 20.132}, "sites": [["Zr", "3a", 0, 0, 0], ["Zr", "3b", 0, 0, 0.5], ["Zr", "6c", 0, 0, 0.1608], ["Te", "18f", 0.0024, 0.3486, 0.9214]], "relaxed_in": "r²SCAN+rVV10", "starting_structure": "a calculated one from the Materials Project"}, "values": {"sites": {"Zr1": {"Vzz_1e21_V_per_m2": -9.7, "asymmetry": 0.0, "Vzz_axis": "along c (towards a neighbouring Zr)", "isotope": "91Zr", "quadrupole_coupling_size_MHz": 41.3, "highest_NQR_line_MHz": 12.4}, "Zr2": {"Vzz_1e21_V_per_m2": -4.7, "asymmetry": 0.0, "Vzz_axis": "along c", "isotope": "91Zr", "quadrupole_coupling_size_MHz": 20.0, "highest_NQR_line_MHz": 6.0}, "Zr3": {"Vzz_1e21_V_per_m2": -7.99, "asymmetry": 0.0, "Vzz_axis": "along c (towards a neighbouring Zr)", "isotope": "91Zr", "quadrupole_coupling_size_MHz": 34.0, "highest_NQR_line_MHz": 10.2}, "Te": {"Vzz_1e21_V_per_m2": -2.33, "asymmetry": 0.45}}}, "ground_state": {"method": "r²SCAN+rVV10", "program": "dft", "energy_above_hull_meV_per_atom": 2, "magnetic_order": "none"}, "notes_on_the_results": {"notes": ["At Te, a coarser mesh of k-points may change the gradient by up to a quarter, or by 0.04 × 10²¹ V/m² where it is small."]}, "run_times": {"this_property": ["r²SCAN+rVV10 single point with electric field gradients, 2 runs (10 atoms): 13 s (9×9×9 k-mesh) and 29 s (1,600 k-points) on 16 vCPUs (AMD EPYC)."]}}